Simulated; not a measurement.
{"formula": "ErAl3", "space_group": "R-3m", "property": "electric field gradients and quadrupole couplings", "method": {"name": "r²SCAN", "program": "our DFT code", "known_error": "In our tests on 74 crystals, 83 quadrupole couplings of various elements lay typically 10% from the measured ones, and within 25% four times in five, though small ones can be far off."}, "notes": ["The gradients are for atoms at rest. Vzz is the tensor's principal value of largest size. A coupling is the size of eQVzz/h, for the isotope's tabulated quadrupole moment Q (Stone, IAEA, INDC(NDS)-0833, 2021). A site's number counts its element's sites in the structure's order.", "In our tests on five metals of lanthanides with 4f in the core, each relaxed in both codes, our DFT code's and VASP's gradients at atoms other than the lanthanide and Pt differed by up to a quarter, and small ones and their asymmetries by more.", "Any hyperfine field from the 4f moments of Er is left out.", "The remaining notes are on the crystal's structure and ground state.", "Er is calculated as trivalent, with its 4f electrons held in the core, so their moment and levels are left out. Its PAW file is pslibrary's, regenerated with an added f projector that was set by agreement with VASP."], "structure": {"cell": {"a": 6.031, "c": 35.619}, "sites": [["Er", "3a", 0, 0, 0], ["Er", "6c", 0, 0, 0.1312], ["Er", "6c", 0, 0, 0.4], ["Al", "9e", 0.5, 0, 0], ["Al", "18h", 0.1501, 0.8499, 0.7329], ["Al", "18h", 0.1641, 0.8359, 0.1998]], "relaxed_in": "r²SCAN", "starting_structure": "a calculated one from the Materials Project"}, "values": {"sites": {"Er1": {"Vzz_1e21_V_per_m2": null}, "Er2": {"Vzz_1e21_V_per_m2": null}, "Er3": {"Vzz_1e21_V_per_m2": null}, "Al1": {"Vzz_1e21_V_per_m2": 1.94, "asymmetry": 0.28, "Vzz_axis": "at 45° to its shortest bond (to Al)", "isotope": "27Al", "quadrupole_coupling_size_MHz": 6.89, "highest_NQR_line_MHz": 2.03}, "Al2": {"Vzz_1e21_V_per_m2": -0.86, "asymmetry": 0.6, "Vzz_axis": "at right angles to c (towards a neighbouring Er)", "isotope": "27Al", "quadrupole_coupling_size_MHz": 3.04, "highest_NQR_line_MHz": 0.859}, "Al3": {"Vzz_1e21_V_per_m2": 2.03, "asymmetry": 0.15, "Vzz_axis": "at 44° to its shortest bond (to Al)", "isotope": "27Al", "quadrupole_coupling_size_MHz": 7.2, "highest_NQR_line_MHz": 2.15}}}, "ground_state": {"method": "r²SCAN", "program": "our DFT code", "energy_above_hull_meV_per_atom": 0, "magnetic_order_without_4f_moments": "none"}, "notes_on_the_results": {"notes": ["In 10²¹ V/m², Vzz comes out as +7.44 (asymmetry 0.00) at Er1, +2.67 (asymmetry 0.00) at Er2 and −1.83 (asymmetry 0.00) at Er3. That isn't given as a value, since the 4f electrons are frozen as a round shell, which leaves out their own gradient.", "By Löwdin's projections, Al1's p orbital along the axis of Vzz holds 0.61 electrons, and the two across it 0.75 each on average; Al2's p orbital along the axis of Vzz holds 0.75 electrons, and the two across it 0.70 each on average; Al3's p orbital along the axis of Vzz holds 0.61 electrons, and the two across it 0.74 each on average. These counts move charge from anions to cations, so they compare only between sites with like neighbours, and to about 0.03 electron. In our tests an imbalance of under 0.2 electron followed the gradient poorly."]}, "run_times": {"this_property": ["Our DFT code, r²SCAN single point with electric field gradients, 2 runs (20 atoms): 8 s (256 k-points) and 12 s (578 k-points) on 16 vCPUs (AMD EPYC).", "Our DFT code, r²SCAN single point (20 atoms, 256 k-points): 10 s on 16 vCPUs (AMD EPYC).", "Together these used 8.0 vCPU-minutes."]}}